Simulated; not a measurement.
{"fragment": "CH3C(N)NC(CH2)CH2", "formula": "C5H7N2", "face": "δ-Ni₂Si(100)", "about": "Part of a network of reactions for the thermal atomic layer deposition of Ni2Si on itself. The slab was cut from the crystal at rev-vdW-DF2's lattice (a = 5.016, b = 3.715, c = 7.040 Å), and is 6.9 Å thick, with its lowest 44% of atoms held and Ni outermost. In rev-vdW-DF2 it had the lowest surface energy, by only 1 to 3%, of 57 endings of 9 low-index faces that aren't polar, each in its smallest cell, at chemical potentials midway between those of the film's equilibria with its two neighbouring solids. In rev-vdW-DF2's tests of this slab with Cl, CO and an adatom, a finer k-mesh than the energies' moved an energy of adsorption by up to 0.007 eV (0.5%), a wider cell (where the site was the same) by 0.009 eV (0.7%), and more held layers by 0.07 eV (5.0%), where the percentages are of those energies' mean size. The film is taken to be this form of the crystal, though it may grow in another, or be amorphous.", "method": "Plane-wave PAW DFT. rev-vdW-DF2 made the structures and vibrations, from starts that learned potentials proposed, and r²SCAN+rVV10, optB88-vdW and RPBE are single points on those structures. optB88-vdW is close kin to rev-vdW-DF2, so their agreement shows little, and RPBE has no dispersion, so it binds large fragments too weakly. A star marks what is adsorbed. Each fragment is alone in its cell on a clean face, where a film that grows is crowded and rough. Energies are electronic, with no zero-point energy unless they say so. The slab is Ni48Si24, with its lowest 32 atoms held, in a cell of 1.05 nm² by 25 Å, with a dipole correction. Its k-mesh is 2×2 shifted for structures and 3×3 for energies, which are extrapolated from a Gaussian smearing of 0.2 eV. Each energy had a search for lower electronic states. rev-vdW-DF2's also tested for a magnet, and the other methods have spin only where it found one. Free molecules and solids were relaxed in rev-vdW-DF2 too, in cells and meshes of their own, and each method has one cutoff for them and the slab. Atoms count as bonded within 1.22 times the sum of their covalent radii plus 0.1 Å, and hollows of different stacking aren't told apart. Wavenumbers are with the slab held still, so by the reduced mass the stretch of a bond to one of its atoms is too low, by up to about half where that atom is much the lighter.", "search": "The learned potential PET-MAD relaxed 112 starts, which were made by docking it at random sites. It then tried 96 changes to the lowest. Another learned potential relaxed 144 more starts. DFT relaxed 5 of the proposed structures.", "known_errors": ["Against 9 binding energies of H, O and small molecules on Ru, Rh and Ir, derived from measurements, the mean absolute error was 0.33 eV (29% of the mean size) in rev-vdW-DF2, 0.49 (43%) in r²SCAN+rVV10, 0.33 (29%) in optB88-vdW and 0.29 (25%) in RPBE. In rev-vdW-DF2, all of them were too strong. RPBE's error is mostly that of NH₃ and two alkanes, which it binds too weakly or not at all. In rev-vdW-DF2, 7 differences between them of over 0.2 eV (0.61 on average) were 25% off, and 100% had the right sign. So rev-vdW-DF2 missed our pass mark (0.2 eV and 25%, with differences under 50% off and 85% right in sign). Trends between faces are barely tested. No measured case had a halogen, a precursor or a large ligand, or was on Mo or a compound.", "A random 75 early fragments were searched again, about three times as hard and from another seed. In rev-vdW-DF2 that found a state over 0.1 eV lower (3% of a mean formation energy) in 6 of them, by at most 0.8 eV. The larger ones among them had had about 50 to 65 starts on PET-MAD, where later ones have 112."], "first_starts_that_became_something_else_on_PET-MAD": {"cyclo[C(NC(CH3)(N))CH2CH2]*": 3, "cyclo[C(CH2)CH2NC(CH3)N]*": 2, "CH2C(CH2)N* + CH3CN*": 1, "CH3C(NH)NC(CH)CH2*": 1}, "formation_energy_eV": {"reaction": "5 CH4(g) + 2 NH3(g) → CH3C(N)NC(CH2)CH2* + 9.5 H2(g)", "rev-vdW-DF2": 5.1, "r²SCAN+rVV10": 5.7, "optB88-vdW": 4.96, "RPBE": 7.35, "range": "2.39 eV, 41% of their mean size (0.74 eV without RPBE)", "signs": "agree"}, "in_rev-vdW-DF2": {"bonded": "C to 1 Ni (×2); N to 1 Ni and 1 Si", "bonds_to_the_slab_Å": {"C1–Ni(s)": [2.03], "C5–Ni(s)": [2.03], "N14–Si(s)": [1.72], "N14–Ni(s)": [1.92]}, "own_bonds_Å": {"C1–C4": 1.43, "C4–C5": 1.46, "C4–N8": 1.36, "N8–C9": 1.31, "C9–C10": 1.5, "C9–N14": 1.35}, "bader_charge_e": -1.25, "bader_charges_e": {"C1": -0.16, "C4": 0.46, "C5": -0.15, "N8": -1.15, "C9": 1.06, "C10": 0.02, "N14": -1.53}, "work_function_eV": {"clean": 4.95, "with_it": 4.75}, "d_band_centre_of_the_bonded_atoms_when_clean_eV": -1.33, "largest_move_of_a_slab_atom_Å": 0.3, "wavenumbers_cm-1": "61 90 110 132 185 201 221 332 351 398 423 492 526 579 643 666 688 708 854 876 929 952 1002 1010 1023 1055 1257 1290 1347 1362 1406 1416 1419 1430 1488 2907 2973 2982 2997 3049 3054 3079", "poses_and_their_eV_above_it_on_the_structures_mesh": [["C to 1 Ni (×2); N to 1 Ni and 1 Si", 0.0], ["C to 1 Ni (×2); N to 1 Ni and 1 Si", 0.03], ["C to 1 Ni (×3); N to 1 Ni; N to 1 Ni and 1 Si", 0.04], ["C to 1 Ni (×2); N to 1 Ni; N to 1 Ni and 1 Si", 0.14], ["C to 1 Ni (×2); N to 1 Ni; N to 1 Ni and 1 Si", 0.17]], "structure_Å": "C1 0.00 0.00 2.07; H2 0.59 0.91 2.20; H3 -0.98 0.02 2.56; C4 0.72 -1.23 2.20; C5 2.15 -1.35 1.94; H6 2.65 -2.11 2.56; H7 2.69 -0.40 1.94; N8 0.03 -2.33 2.61; C9 0.21 -3.50 2.04; C10 -0.41 -4.72 2.66; H11 0.37 -5.47 2.88; H12 -1.10 -5.19 1.93; H13 -0.96 -4.46 3.57; N14 0.88 -3.63 0.88; Ni(s) -0.43 -0.07 0.09; Ni(s) 2.17 -2.39 0.20; Si(s) 0.56 -4.34 -0.65"}, "run_times": ["a search for a fragment's poses with the learned potential PET-MAD (86 atoms): 987 s on 16 vCPUs (Intel Xeon).", "relaxations with a learned potential, and not DFT (86 atoms): 14 s on one shared H100.", "rev-vdW-DF2 relaxation of a slab, 6 runs (72 to 86 atoms): 23 to 262 s each on 16 vCPUs (AMD EPYC, Intel Xeon).", "rev-vdW-DF2 single point on a slab, with a search for lower electronic states, 3 runs (72 to 86 atoms): 17 to 454 s each on 16 vCPUs (AMD EPYC, Intel Xeon).", "r²SCAN+rVV10 single point on a slab, with a search for lower electronic states, 2 runs (72 to 86 atoms): 100 to 216 s each on 16 vCPUs (AMD EPYC, Intel Xeon).", "optB88-vdW single point on a slab, with a search for lower electronic states, 2 runs (72 to 86 atoms): 37 to 178 s each on 16 vCPUs (AMD EPYC, Intel Xeon).", "RPBE single point on a slab, with a search for lower electronic states, 2 runs (72 to 86 atoms): 30 to 34 s each on 16 vCPUs (AMD EPYC).", "rev-vdW-DF2 force constants of an adsorbate by finite differences in the DFT code, 3 runs (86 atoms): 381 to 479 s each on 16 vCPUs (AMD EPYC)."]}